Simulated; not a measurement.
{"formula": "Fe2Ir3Zn", "space_group": "P4/mmm", "property": "relaxed structure and formation energy", "method": {"name": "r²SCAN", "program": "our DFT code", "known_error": "On magnetic metals in our tests, it missed measured formation enthalpies by 0.08 eV per atom and volumes by 2% on average. Its competing phases and elements may have used any of our builds. Put on one zero, their energies agreed within 0.13 meV per atom in nine of ten, but about one magnetic run in fifty ended in another state."}, "notes": ["A learned potential took the relaxation's first steps, and DFT finished it. No distortion of lower symmetry was looked for, except any that an order of spins or orbitals brings, so the crystal may be unstable against one.", "The values with spin–orbit coupling rest on a further run, with no atom moved and the spins started along c. All the others leave it out. In our tests on six compounds, our DFT code and VASP differed by 0.01 eV per atom on average in the coupling's effect on the formation energy.", "The hull is built from a list of measured and predicted phases of these elements, in the same method. Most of those were relaxed by a learned potential and then loosely by DFT, which in a few left the potential's cell as it was.", "In our tests the cohesive energies of 22 transition metals missed by 0.4 eV per atom on average, and a compound carries its elements' errors in proportion.", "The states at the Fermi level are averaged over about 0.1 eV.", "A label such as Ir1 counts that element's sites, in the structure's order.", "The formation energy is relative to ferromagnetic bcc Fe, fcc Ir and hcp Zn.", "Our list of phases has no other structure of this formula, so none was compared.", "r²SCAN puts the magnetic metals Cr, Fe and Co too low in energy beside many of their compounds, so one that has been made can seem unstable, most of all where that element is among its competing phases. In our tests, the formation energies of CoSb, Co₂P, Zr₂Co, HfCo₂, FeGe, FeSi and Cr₃Si lay about 0.1 to 0.2 eV per atom above measured ones, but those of Pt's alloys with Cr or Fe (CrPt₃, FePt, FePt₃ and Fe₃Pt) lay about as far below.", "The magnetic orders were compared without spin–orbit coupling, which is strong on Ir, and can change which is lowest.", "r²SCAN can give a metal moments that are too large, or that the real one lacks, and can choose the wrong order."], "caution": "Some of these results are doubtful; see the notes after them.", "structure": {"cell": {"a": 3.015, "c": 8.966}, "sites": [["Fe", "2g", 0, 0, 0.17], ["Ir", "1c", 0.5, 0.5, 0], ["Ir", "2h", 0.5, 0.5, 0.3292], ["Zn", "1b", 0, 0, 0.5]], "relaxed_in": "r²SCAN", "before_relaxation": {"source": "a calculated one from the Alexandria database", "space_group": "P4/mmm", "cell": {"a": 2.719, "c": 10.892}, "sites": [["Fe", "2g", 0, 0, 0.1649], ["Ir", "1c", 0.5, 0.5, 0], ["Ir", "2h", 0.5, 0.5, 0.3215], ["Zn", "1b", 0, 0, 0.5]]}}, "values": {"formation_energy_eV_per_atom": -0.208, "energy_above_hull_meV_per_atom": 20, "cohesive_energy_eV_per_atom": 5.57, "band_gap_eV": 0.0, "states_at_fermi_level_per_eV_per_atom": 0.34, "unenhanced_sommerfeld_coefficient_mJ_per_K2_per_mol_of_atoms": 0.8, "density_g_per_cm3": 15.35, "volume_Å3_per_atom": 13.59, "magnetic_order": "ferromagnetic", "kind_of_order_is_decided_in_this_method": true, "net_moment_μB_per_formula_unit": 9.13, "formation_energy_with_spin_orbit_eV_per_atom": -0.193, "band_gap_with_spin_orbit_eV": 0.0, "states_at_fermi_level_with_spin_orbit_per_eV_per_atom": 0.35, "dimensions_of_bonding": 3, "is_polar": false, "nearest_neighbours_Å": {"Fe–Ir": 2.57, "Ir–Zn": 2.63}, "neighbours": {"Fe": "8 Ir (4 at 2.57 and 4 at 2.62 Å), 1 Zn at 2.96 Å and 5 Fe (4 at 3.02 and 1 at 3.05 Å)", "Ir1": "8 Fe at 2.62 Å and 6 Ir (2 at 2.95 and 4 at 3.02 Å)", "Ir2": "4 Fe at 2.57 Å, 4 Zn at 2.63 Å and 6 Ir (1 at 2.95, 4 at 3.02 and 1 at 3.06 Å)", "Zn": "8 Ir at 2.63 Å, 2 Fe at 2.96 Å and 4 Zn at 3.02 Å"}, "lowest_mixture_of_other_formulas": [{"formula": "FeIr2Zn", "space_group": "Fm-3m", "share_of_atoms": 0.667, "formation_energy_eV_per_atom": -0.242, "structure_is_by_analogy": true}, {"formula": "FeIr", "space_group": "Pm-3m", "share_of_atoms": 0.333, "formation_energy_eV_per_atom": -0.2, "structure_is_by_analogy": true}], "energy_above_that_mixture_meV_per_atom": 20}, "notes_on_the_results": {"notes": ["The crystal's relaxation moved far from the starting structure."]}, "run_times": {"relaxation_and_ground_state": ["The learned potential PET-OMat, first guess at the structure, which DFT may not use (6 atoms): 10 s on 4 vCPUs (AMD EPYC).", "Our DFT code, r²SCAN single point, 24 runs: from 7 s (6 atoms, 384 k-points, light settings) to 25 s (12 atoms, 192 k-points, spin-polarised, light settings) on 4 vCPUs (AMD EPYC), summing to 6.0 min.", "Our DFT code, r²SCAN single point, 5 runs (spin-polarised): from 13 s (12 atoms, 512 k-points) to 19 s (24 atoms, 96 k-points, light settings) on 16 vCPUs (AMD EPYC), summing to 78 s.", "Our DFT code, r²SCAN relaxation, 5 runs (spin-polarised): from 14 s (6 atoms, 484 k-points, 10 steps) to 25 s (12 atoms, 216 k-points, 6 steps) on 16 vCPUs (AMD EPYC), summing to 90 s.", "Our DFT code, r²SCAN relaxation (6 atoms, 432 k-points, spin-polarised, 4 steps): 20 s on 4 vCPUs (AMD EPYC).", "Our DFT code, r²SCAN single point with band energies (6 atoms, 1,024 k-points, bands at 247 k-points, spin-polarised): 16 s on 16 vCPUs (AMD EPYC).", "Our DFT code, r²SCAN single point with density of states (6 atoms, 288 k-points, 2,304-point k-mesh for the density of states, spin-polarised): 22 s on 4 vCPUs (AMD EPYC).", "Our DFT code, r²SCAN+SOC single point with density of states (6 atoms, 288 k-points, 2,304-point k-mesh for the density of states): 17 s on 16 vCPUs (AMD EPYC).", "Together these used 81 vCPU-minutes."]}}